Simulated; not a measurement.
{"formula": "RePCl9", "space_group": "P-1", "property": "electric field gradients and quadrupole couplings", "method": {"name": "r²SCAN+rVV10", "program": "dft", "known_error": "In our tests on 74 crystals, none a known magnet or with a U, 83 quadrupole couplings lay typically 10% from the measured ones, but small ones can be far off, and in four salts with nearly degenerate d orbitals Fe's Mössbauer splittings were mostly 1.6 to 3 times too large."}, "notes": ["The gradients are for atoms at rest. Vzz is the tensor's principal value of largest size. A coupling is the size of eQVzz/h, for the isotope's tabulated quadrupole moment Q (Stone, IAEA, INDC(NDS)-0833, 2021). A site's number counts its element's sites in the structure's order. The gradients are calculated with harder PAW data than usual, which can change the gradients at elements other than Re by about a tenth.", "Spin–orbit coupling is left out, which can move the gradients at and beside Re. In our tests it moved some heavy elements' by next to nothing, and Bi's in Bi₂Se₃ by over half.", "The gradients are those of the magnetic state, whose order, uneven filling of the orbitals or slight distortion can give a site a gradient or an asymmetry that the structure's symmetry forbids. Where it makes a site's atoms differ, the largest is given. An NQR line leaves out the hyperfine field of that order, which would split it.", "The remaining notes are on the crystal's structure and ground state.", "Without a U, the gap in r²SCAN+rVV10 of a compound with moments on an open d shell can be several times too narrow.", "With spin–orbit coupling a gap in r²SCAN+rVV10 is usually too narrow, so it needn't be nearer the real one than the gap without.", "The magnetic orders were compared without spin–orbit coupling, which is strong on Re, and can change which is lowest.", "r²SCAN+rVV10 can choose the wrong magnetic order, or give one to a crystal that really has none."], "caution": "The crystal's structure or ground state is in some doubt; see the notes after the results.", "values": {"sites": {"Re": {"Vzz_1e21_V_per_m2": -16.4, "asymmetry": 0.13, "Vzz_axis": "towards a neighbouring Cl", "isotope": "187Re", "quadrupole_coupling_size_MHz": 768, "highest_NQR_line_MHz": 230}, "P": {"Vzz_1e21_V_per_m2": -0.48, "asymmetry": 0.52}, "Cl1": {"Vzz_1e21_V_per_m2": 16.3, "asymmetry": 0.19, "isotope": "35Cl", "quadrupole_coupling_size_MHz": 32.3, "highest_NQR_line_MHz": 16.2}, "Cl2": {"Vzz_1e21_V_per_m2": 14.7, "asymmetry": 0.08, "isotope": "35Cl", "quadrupole_coupling_size_MHz": 29.0, "highest_NQR_line_MHz": 14.5}, "Cl3": {"Vzz_1e21_V_per_m2": 14.6, "asymmetry": 0.02, "isotope": "35Cl", "quadrupole_coupling_size_MHz": 28.9, "highest_NQR_line_MHz": 14.5}, "Cl4": {"Vzz_1e21_V_per_m2": -14.8, "asymmetry": 0.45, "isotope": "35Cl", "quadrupole_coupling_size_MHz": 29.3, "highest_NQR_line_MHz": 15.1}, "Cl5": {"Vzz_1e21_V_per_m2": 32.1, "asymmetry": 0.02, "isotope": "35Cl", "quadrupole_coupling_size_MHz": 63.4, "highest_NQR_line_MHz": 31.7}, "Cl6": {"Vzz_1e21_V_per_m2": 32.1, "asymmetry": 0.03, "isotope": "35Cl", "quadrupole_coupling_size_MHz": 63.3, "highest_NQR_line_MHz": 31.7}, "Cl7": {"Vzz_1e21_V_per_m2": 32.3, "asymmetry": 0.02, "isotope": "35Cl", "quadrupole_coupling_size_MHz": 63.9, "highest_NQR_line_MHz": 31.9}, "Cl8": {"Vzz_1e21_V_per_m2": 16.3, "asymmetry": 0.17, "isotope": "35Cl", "quadrupole_coupling_size_MHz": 32.2, "highest_NQR_line_MHz": 16.2}, "Cl9": {"Vzz_1e21_V_per_m2": 32.2, "asymmetry": 0.03, "isotope": "35Cl", "quadrupole_coupling_size_MHz": 63.5, "highest_NQR_line_MHz": 31.8}}}, "structure": {"cell": {"a": 6.78, "b": 8.893, "c": 9.302, "alpha": 100.25, "beta": 95.46, "gamma": 96.22}, "sites": [["Re", "2i", 0.1135, 0.1285, 0.1731], ["P", "2i", 0.4517, 0.3149, 0.7212], ["Cl", "2i", 0.0168, 0.7438, 0.6251], ["Cl", "2i", 0.084, 0.3393, 0.0579], ["Cl", "2i", 0.1287, 0.9126, 0.2844], ["Cl", "2i", 0.2199, 0.9853, 0.9489], ["Cl", "2i", 0.2381, 0.4463, 0.7303], ["Cl", "2i", 0.337, 0.5947, 0.3779], ["Cl", "2i", 0.3458, 0.1111, 0.6115], ["Cl", "2i", 0.4431, 0.2153, 0.2601], ["Cl", "2i", 0.4406, 0.6946, 0.0798]], "relaxed_in": "r²SCAN+rVV10", "starting_structure": "a measured one from the Crystallography Open Database"}, "ground_state": {"method": "r²SCAN+rVV10", "program": "dft", "energy_above_hull_meV_per_atom": 0, "magnetic_order": "antiferromagnetic"}, "notes_on_the_results": {"notes": ["By Löwdin's projections, Re's d orbitals hold 5.30 electrons, and dxy + dx²−y² − (dxz + dyz)/2 − dz² is −0.06, with z along the axis of Vzz. These counts move charge from anions to cations, so they compare only between sites with like neighbours, and to about 0.03 electron. A positive imbalance makes Vzz more positive, but uneven p orbitals, which aren't counted, often outweigh it.", "The remaining notes are on the crystal's structure and ground state.", "The ground state's band edges weren't searched for again with spin–orbit coupling, so its gap with that may be too wide."]}, "run_times": {"this_property": ["r²SCAN+rVV10 single point with electric field gradients (44 atoms, 48 k-points, spin-polarised, 800 eV cutoff): 12 min on 16 vCPUs (AMD EPYC).", "r²SCAN+rVV10 single point (44 atoms, 48 k-points, spin-polarised): 2.1 min on 16 vCPUs (AMD EPYC).", "Together these used 3.7 vCPU-hours."]}}